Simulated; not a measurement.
{"formula": "La6GeAs2S3", "space_group": "C2/m", "property": "orbital make-up of the electronic states", "method": {"name": "r²SCAN+rVV10, with Löwdin's projections of the states", "program": "our DFT code", "known_error": "In our tests on 61 crystals, our DFT code and VASP agreed within 0.05 eV on a centre and 1 point on a share nine times in ten, but another choice of orbitals often changes a share by 10 to 60% of itself, and typically moves a centre by 0.1 eV, or by 0.3 for an early metal's d and 0.7 for a metal's p."}, "notes": ["Our DFT code projects the states on free atoms' orbitals, made orthogonal by Löwdin's method, and our own script averages over energy, so counts and shares are approximate.", "A shell's centre is the mean energy of the middle 80% of its filled states, over all its element's atoms, and its marks are the means around their 10% and 90% points. Its count includes its share of the bonds, so a formally empty shell has one too.", "Energies are from the Fermi level, and states are counted down to −12 eV, or −17 for La 5d, Ge 4s, Ge 4p, As 4s, As 4p and S 3p. A shell may have gaps between its marks, so its centre is a mean and needn't be a level. Weight in a distant band can pull a mark far out, and the centre too.", "Densities of states are of both spins, and are converged to about 5%, except beside narrow peaks and in dips. Those at the Fermi level are averaged over about 0.1 eV, so beside a steep edge they take in its tail.", "The rest of the states lies in shells that aren't named, such as most elements' outer s, or in no orbital, as between the atoms. Most metals' empty p shells aren't projected on, so their neighbours' counts and shares take in part of that weight.", "The d shell of La is wide enough to take in part of the neighbours' states, so its weight in the filled states and at the Fermi level can be too high.", "The f shell of La is empty in the free atom, so its count is mixed in from other states, and its weight in the filled states and at the Fermi level depends much on the projection."], "structure": {"cell": {"a": 18.593, "b": 4.29, "c": 8.523, "beta": 102.63}, "sites": [["La", "4i", 0.166, 0, 0.0817], ["La", "4i", 0.1662, 0, 0.584], ["La", "4i", 0.4996, 0, 0.2491], ["Ge", "2a", 0, 0, 0], ["As", "4i", 0.3324, 0, 0.6649], ["S", "2c", 0, 0, 0.5], ["S", "4i", 0.3326, 0, 0.1677]], "relaxed_in": "r²SCAN+rVV10", "starting_structure": "a calculated one from the Alexandria database"}, "values": {"filled_shells": {"La 5d": {"electrons_per_atom": 2.0, "centre_eV": null, "lower_mark_eV": null, "upper_mark_eV": -0.6}, "La 4f": {"electrons_per_atom": 0.2, "centre_eV": -2.21, "lower_mark_eV": -4.7, "upper_mark_eV": -0.3}, "Ge 4s": {"electrons_per_atom": 1.3, "centre_eV": -7.56, "lower_mark_eV": -7.7, "upper_mark_eV": -6.9}, "Ge 4p": {"electrons_per_atom": 3.0, "centre_eV": -1.25, "lower_mark_eV": -1.9, "upper_mark_eV": -0.8}, "As 4s": {"electrons_per_atom": 1.5, "centre_eV": -10.41, "lower_mark_eV": -10.5, "upper_mark_eV": -10.3}, "As 4p": {"electrons_per_atom": 3.7, "centre_eV": -2.44, "lower_mark_eV": -3.1, "upper_mark_eV": -2.0}, "S 3p": {"electrons_per_atom": 4.6, "centre_eV": -4.31, "lower_mark_eV": -4.7, "upper_mark_eV": -3.5}}, "states_at_the_fermi_level_per_eV_per_atom": 0.32, "mean_states_per_eV_per_atom_in_ranges_from_the_fermi_level": {"−1.5 to 0 eV": 0.42, "−0.3 to 0 eV": 0.28, "0 to 0.3 eV": 0.36, "0 to 1.5 eV": 0.65}, "shares_at_the_fermi_level_percent": {"La 5d": 73, "La 4f": 12, "Ge 4p": 4, "As 4p": 4, "S 3p": 4, "the rest": 4}, "states_at_the_fermi_level_per_eV_per_atom_of_its_element": {"La 5d": 0.47, "La 4f": 0.076, "Ge 4s": 0.001, "Ge 4p": 0.16, "As 4s": 0.001, "As 4p": 0.07, "S 3p": 0.047}}, "ground_state": {"method": "r²SCAN+rVV10", "program": "our DFT code", "energy_above_hull_meV_per_atom": 12, "magnetic_order": "none"}, "notes_on_the_results": {"notes": ["Part of La 5d lies far down, among the s bands, which pull its lower mark down to −8.5 eV, and can pull its centre too, which comes out at −2.91 eV, so neither is given as a value.", "Within 1.5 eV of the Fermi level the density of states, per eV and atom and averaged over about 0.1 eV, is highest (1.19) at the upper end of that range. Within 1.5 eV of the Fermi level it is lowest (0.13) at −0.65 eV."]}, "run_times": {"this_property": ["Our DFT code, r²SCAN+rVV10 single point with density of states (12 atoms, 405 k-points, 2,048-point k-mesh for the density of states): 1.8 min on 16 vCPUs (AMD EPYC)."]}}